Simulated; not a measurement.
{"formula": "La6Ge3N2", "space_group": "I4/mmm", "property": "relaxed structure and formation energy", "method": {"name": "r²SCAN", "program": "dft", "known_error": "On alloys and other crystals with few anions or none in our tests, it missed measured formation enthalpies by 0.05 eV per atom and volumes by 1.5% on average. Its competing phases and elements may have used one too. Put on one zero, their energies agreed within 0.13 meV per atom in nine of ten, but about one magnetic run in fifty ended in another state."}, "notes": ["A learned potential took the relaxation's first steps, and DFT finished it. No distortion of lower symmetry was looked for, except any that an order of spins or orbitals brings, so the crystal may be unstable against one.", "The hull is built from a list of measured and predicted phases of these elements, in the same method. Most of those were relaxed by a learned potential and then loosely by DFT, which in a few left the potential's cell as it was.", "The states at the Fermi level are averaged over about 0.1 eV.", "A label such as La1 counts that element's sites, in the structure's order.", "The formation energy is relative to double hcp La, diamond Ge and N₂ molecules.", "Our list of phases has no other structure of this formula, so none was compared."], "caution": "Some of these results are doubtful; see the notes after them.", "values": {"formation_energy_eV_per_atom": -1.139, "energy_above_hull_meV_per_atom": 38, "cohesive_energy_eV_per_atom": 5.21, "band_gap_eV": 0.0, "states_at_fermi_level_per_eV_per_atom": 0.2, "unenhanced_sommerfeld_coefficient_mJ_per_K2_per_mol_of_atoms": 0.46, "density_g_per_cm3": 5.97, "volume_Å3_per_atom": 27.31, "magnetic_order": "none", "dimensions_of_bonding": 3, "is_polar": false, "nearest_neighbours_Å": {"La–N": 2.33, "La–Ge": 3.19}, "neighbours": {"La1": "1 N at 2.33 Å, 5 Ge (1 at 3.19 and 4 at 3.53 Å) and 4 La at 3.79 Å", "La2": "2 N at 2.51 Å (154° apart), 4 Ge (2 at 3.23 and 2 at 3.31 Å) and 6 La (4 at 3.46 and 2 at 3.79 Å)", "Ge1": "8 La at 3.23 Å [cube]", "Ge2": "9 La (1 at 3.19, 4 at 3.31 and 4 at 3.53 Å)", "N": "5 La (1 at 2.33 and 4 at 2.51 Å) [NLa₅ square pyramid]"}, "lowest_mixture_of_other_formulas": [{"formula": "La4Ge3", "space_group": "I-43d", "share_of_atoms": 0.636, "formation_energy_eV_per_atom": -0.974, "structure_is_by_analogy": true}, {"formula": "LaN", "space_group": "I4mm", "share_of_atoms": 0.364, "formation_energy_eV_per_atom": -1.531, "structure_is_from": "our own calculations"}], "energy_above_that_mixture_meV_per_atom": 38}, "structure": {"cell": {"a": 4.899, "c": 25.032}, "sites": [["La", "4e", 0, 0, 0.3006], ["La", "8g", 0, 0.5, 0.0841], ["Ge", "2a", 0, 0, 0], ["Ge", "4e", 0, 0, 0.1729], ["N", "4e", 0, 0, 0.3936]], "relaxed_in": "r²SCAN", "before_relaxation": {"source": "a calculated one from the Alexandria database", "space_group": "I4/mmm", "cell": {"a": 4.903, "c": 25.006}, "sites": [["La", "4e", 0, 0, 0.3003], ["La", "8g", 0, 0.5, 0.0843], ["Ge", "2a", 0, 0, 0], ["Ge", "4e", 0, 0, 0.1727], ["N", "4e", 0, 0, 0.3932]]}}, "notes_on_the_results": {"notes": ["The LaN in the mixture lies 12 meV per atom below a measured form, which is in space group Fm-3m (COD 1537959).", "The relaxed crystal is itself among the listed phases, one from Alexandria.", "No lower state came from starting with parallel spins.", "It has no gap, as the valence and conduction bands overlap, by at least 0.25 eV.", "Its bands, in r²SCAN, touch or overlap only slightly, and that functional can close a real gap."]}, "run_times": {"relaxation_and_ground_state": ["The learned potential PET-MAD, first guess at the structure, which DFT may not use (11 atoms): 12 s on 4 vCPUs (AMD EPYC).", "r²SCAN single point, 5 runs (11 atoms): from 11 s (100 k-points, light settings) to 23 s (288 k-points) on 4 vCPUs (AMD EPYC), summing to 87 s.", "r²SCAN relaxation (11 atoms, 128 k-points, 6 steps): 13 s on 16 vCPUs (AMD EPYC).", "r²SCAN single point with band energies, 2 runs (11 atoms, 144 k-points): 9 s (bands at 91 k-points) and 24 s (bands at 257 k-points) on 16 vCPUs (AMD EPYC).", "r²SCAN single point with band energies, 2 runs (11 atoms, 144 k-points): 24 s (bands at 14 k-points) and 26 s (bands at 26 k-points) on 4 vCPUs (AMD EPYC).", "Together these used 22 vCPU-minutes."]}}